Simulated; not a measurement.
{"formula": "K2Pd2UTe4", "space_group": "C2/m", "property": "Bader charges", "method": {"name": "r²SCAN+rVV10, with Bader's analysis of the density", "program": "our DFT code", "known_error": "In our tests on over 100 crystals, our DFT code's and VASP's mean charges of an element differed by 0.01 e in the median, and by about 0.3 e at most, in perchlorates, where our DFT code's match a calculation with all the electrons."}, "notes": ["Sites are numbered by element in the order of the structure's list, and are given only where an element's atoms differ by 0.05 e or more.", "A Bader charge is not an oxidation state: in a salt it's usually smaller, and in an alloy it also counts how the atoms share the space.", "Our own script averages the atoms' charges, and gives any maximum of the density on a bond between two like atoms of a non-metal or metalloid to those atoms.", "Electrons between the atoms, as in an electride, count as an atom's unless the density has a maximum there.", "The values leave out spin–orbit coupling.", "The remaining notes are on the crystal's structure and ground state.", "A partly filled 5f shell has several states in r²SCAN, and a calculation can end in one that is up to 0.1 eV per atom above the lowest, with another gap and another ranking of the magnetic orders. In our tests, r²SCAN's volumes for metals with moments on uranium ran from 4% too small to 7% too large.", "DFT can miss strong correlation in the 5f bands of uranium, so the real states at the Fermi level may be quite different.", "r²SCAN+rVV10 can give a metal moments that are too large, or that the real one lacks, and can choose the wrong order."], "caution": "The crystal's structure or ground state is in some doubt; see the notes after the results.", "values": {"mean_charges_e": {"K": 0.79, "Pd": -0.23, "U": 1.71, "Te": -0.7}, "charges_of_unlike_sites_e": {"Te1": -0.48, "Te2": -0.93}, "mean_basin_volumes_Å3": {"K": 21.8, "Pd": 21.2, "U": 21.8, "Te": 39.7}}, "structure": {"cell": {"a": 15.563, "b": 4.291, "c": 8.441, "beta": 108.87}, "sites": [["K", "4i", 0.133, 0, 0.5671], ["Pd", "4i", 0.317, 0, 0.0047], ["U", "2a", 0, 0, 0], ["Te", "4i", 0.2021, 0, 0.1904], ["Te", "4i", 0.4853, 0, 0.2476]], "relaxed_in": "r²SCAN+rVV10", "starting_structure": "a calculated one from the Alexandria database"}, "ground_state": {"method": "r²SCAN+rVV10", "program": "our DFT code", "energy_above_hull_meV_per_atom": 41, "magnetic_order": "ferrimagnetic", "kind_of_order_is_decided_in_this_method": false}, "notes_on_the_results": {"notes": ["The remaining notes are on the crystal's structure and ground state.", "The ground state's moments on uranium are the spins alone, without the orbital moments that spin–orbit coupling brings. The real moments on uranium, and their order, may be quite different, and in many such metals they vanish.", "In its magnetic order, a distortion shifts atoms by up to 0.06 Å, which is averaged out in the structure that is given.", "Spin–orbit coupling takes the ground state's density of states at the Fermi level from 0.65 to 0.37 per eV per atom. So large a change may come from a sharp peak, and is then unreliable."]}, "run_times": {"this_property": ["Our DFT code, r²SCAN+rVV10 single point with Bader charges (18 atoms, 180 k-points, spin-polarised): 14 min on 32 vCPUs (Intel Xeon)."]}}